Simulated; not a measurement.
{"formula": "Li2MnO2", "space_group": "P-3m1", "property": "orbital make-up of the electronic states", "method": {"name": "r²SCAN+U (U = 1.7 eV on Mn), with Löwdin's projections of the states", "program": "our DFT code", "known_error": "In our tests on eleven compounds of Cr to Ni, VASP's U, which acts on other orbitals than our DFT code's, gave the d states 1 to 9 points more of the valence edge, in one made the lowest empty state another band's, and moved the d states' centre up by up to 0.4 eV and the anion's p down by up to 0.6 in the five where those were compared, while another choice of orbitals often changes a share by 10 to 60% of itself."}, "notes": ["Our DFT code projects the states on free atoms' orbitals, made orthogonal by Löwdin's method, and our own script averages over energy, so counts and shares are approximate.", "A shell's centre is the mean energy of the middle 80% of its filled states, over all its element's atoms, and its marks are the means around their 10% and 90% points. Its count includes its share of the bonds, so a formally empty shell has one too.", "What a shell has below the lowest energy that is counted, as in the 2s bands of N, O and F, is left out, so its count can be short.", "Energies are from the valence-band top, and states are counted down to −12 eV. A shell may have gaps between its marks, so its centre is a mean and needn't be a level. Weight in a distant band can pull a mark far out, and the centre too.", "The U lowers the filled states of the shell that it acts on and raises the empty ones, so these figures depend on its size.", "The shares of the highest filled and the lowest empty state are means over any states that are degenerate with them. Those within 0.3 eV can differ, since a flatter band nearby can outweigh that state.", "The remaining notes are on the crystal's structure and ground state.", "A non-collinear magnetic order, of which none was calculated, may be lower.", "In our tests on oxides of divalent Mn or Ni, the gap in r²SCAN with a U was mostly too narrow, by up to 1.8 eV.", "r²SCAN+U can choose the wrong magnetic order, or give one to a crystal that really has none."], "caution": "Some of these results are doubtful; see the notes after them.", "values": {"filled_shells": {"Mn 3d": {"electrons_per_atom": 5.2, "centre_eV": -2.6, "lower_mark_eV": -4.6, "upper_mark_eV": -0.2}, "O 2p": {"electrons_per_atom": 5.4, "centre_eV": -3.16, "lower_mark_eV": -4.8, "upper_mark_eV": -1.0}}, "shares_within_0.3_eV_of_the_valence_band_top_percent": {"O 2p": 49, "Mn 3d": 47, "the rest": 4}, "shares_within_0.3_eV_of_the_conduction_band_bottom_percent": {"O 2p": 6, "the rest": 94}, "shares_of_the_highest_filled_state_percent": {"O 2p": 55, "Mn 3d": 43, "the rest": 2}, "shares_of_the_lowest_empty_state_percent": {"O 2p": 3, "the rest": 97}}, "structure": {"cell": {"a": 3.169, "c": 5.268}, "sites": [["Li", "2d", "1/3", "2/3", 0.3703], ["Mn", "1a", 0, 0, 0], ["O", "2d", "1/3", "2/3", 0.7519]], "relaxed_in": "r²SCAN+U (U = 1.7 eV on Mn)", "starting_structure": "a measured one from the Crystallography Open Database"}, "ground_state": {"method": "r²SCAN+U", "program": "our DFT code", "energy_above_hull_meV_per_atom": 6, "magnetic_order": "antiferromagnetic"}, "notes_on_the_results": {"notes": ["The rest of the states lies in shells that aren't named, such as most elements' outer s, or in no orbital, as between the atoms. At the conduction-band bottom it is so large that the named shells are a poor description. Most metals' empty p shells aren't projected on, so their neighbours' counts and shares take in part of that weight.", "The remaining notes are on the crystal's structure and ground state.", "In its magnetic order, a distortion shifts atoms by up to 0.02 Å, which is averaged out in the structure that is given."]}, "run_times": {"this_property": ["Our DFT code, r²SCAN+U single point with density of states (20 atoms, 5×5×5 k-mesh, 10×10×10 k-mesh for the density of states, spin-polarised): 43 s on 16 vCPUs (AMD EPYC)."]}}